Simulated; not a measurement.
{"formula": "Y2Ni", "space_group": "C2/m", "property": "Bader charges", "method": {"name": "r²SCAN, with Bader's analysis of the density", "program": "our DFT code", "known_error": "In our tests on over 100 crystals, our DFT code's and VASP's mean charges of an element differed by 0.01 e in the median, and by about 0.3 e at most, in perchlorates, where our DFT code's match a calculation with all the electrons."}, "notes": ["Sites are numbered by element in the order of the structure's list, and are given only where an element's atoms differ by 0.05 e or more.", "A Bader charge is not an oxidation state: in a salt it's usually smaller, and in an alloy it also counts how the atoms share the space.", "Our own script averages the atoms' charges, and gives any maximum of the density on a bond between two like atoms of a non-metal or metalloid to those atoms.", "Electrons between the atoms, as in an electride, count as an atom's unless the density has a maximum there."], "caution": "The crystal's structure or ground state is in some doubt; see the notes after the results.", "structure": {"cell": {"a": 12.469, "b": 3.65, "c": 7.994, "beta": 125.99}, "sites": [["Y", "4i", 0.0872, 0, 0.3921], ["Y", "4i", 0.3331, 0, 0.926], ["Ni", "4i", 0.3782, 0, 0.3152]], "relaxed_in": "r²SCAN", "starting_structure": "a calculated one from the Alexandria database"}, "values": {"mean_charges_e": {"Y": 1.01, "Ni": -2.02}, "charges_of_unlike_sites_e": {"Y1": 1.17, "Y2": 0.85}, "mean_basin_volumes_Å3": {"Y": 22.8, "Ni": 28.0}}, "ground_state": {"method": "r²SCAN", "program": "our DFT code", "energy_above_hull_meV_per_atom": 6, "magnetic_order": "ferromagnetic", "kind_of_order_is_decided_in_this_method": false}, "notes_on_the_results": {"notes": ["The remaining notes are on the crystal's structure and ground state.", "Only estimates put some other structures of this formula higher, so one may still be lower. They rest partly on a stored DFT result in our DFT code's r²SCAN, and partly on a structure that a learned potential relaxed, and DFT didn't.", "The magnetic order is undecided, since a rougher run with opposed spins, which are slight within the atomic spheres, ended near or below parallel spins and wasn't followed up. DFT often gives a metal weak moments that the real one lacks, so this one's may not be real."]}, "run_times": {"this_property": ["Our DFT code, r²SCAN single point with Bader charges (6 atoms, 640 k-points, spin-polarised): 27 s on 16 vCPUs (AMD EPYC)."]}}